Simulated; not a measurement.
{"formula": "La2GeSi3", "space_group": "Pmm2", "property": "Bader charges", "method": {"name": "r²SCAN, with Bader's analysis of the density", "program": "our DFT code", "known_error": "In our tests on over 100 crystals, our DFT code's and VASP's mean charges of an element differed by 0.01 e in the median, and by about 0.3 e at most, in perchlorates, where our DFT code's match a calculation with all the electrons."}, "notes": ["Sites are numbered by element in the order of the structure's list, and are given only where an element's atoms differ by 0.05 e or more.", "A Bader charge is not an oxidation state: in a salt it's usually smaller, and in an alloy it also counts how the atoms share the space.", "Our own script averages the atoms' charges, and gives any maximum of the density on a bond between two like atoms of a non-metal or metalloid to those atoms.", "Electrons between the atoms, as in an electride, count as an atom's unless the density has a maximum there."], "caution": "The crystal's structure or ground state is in some doubt; see the notes after the results.", "values": {"mean_charges_e": {"La": 1.43, "Ge": -0.86, "Si": -0.67}, "charges_of_unlike_sites_e": {"Si1": -0.7, "Si2": -0.69, "Si3": -0.61}, "mean_basin_volumes_Å3": {"La": 22.8, "Ge": 23.7, "Si": 21.7}}, "structure": {"cell": {"a": 4.059, "b": 4.399, "c": 7.52}, "sites": [["La", "1a", 0, 0, 0], ["La", "1c", 0.5, 0, 0.4909], ["Ge", "1b", 0, 0.5, 0.6592], ["Si", "1b", 0, 0.5, 0.3223], ["Si", "1d", 0.5, 0.5, 0.1626], ["Si", "1d", 0.5, 0.5, 0.8449]], "relaxed_in": "r²SCAN", "starting_structure": "a calculated one from the Alexandria database"}, "ground_state": {"method": "r²SCAN", "program": "our DFT code", "energy_above_hull_meV_per_atom": 51, "magnetic_order": "none"}, "notes_on_the_results": {"notes": ["The remaining notes are on the crystal's structure and ground state.", "Another structure of this formula, one from OQMD in space group Imm2, lies 36 meV per atom below the crystal."]}, "run_times": {"this_property": ["Our DFT code, r²SCAN single point with Bader charges (6 atoms, 700 k-points): 45 s on 4 vCPUs (Intel Xeon)."]}}